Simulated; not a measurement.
{"material": "amorphous Zr₆₁Ti₂₁Y₁₈ oxide", "family": "amorphous high-κ oxides", "design": {"base": "Zr", "second": "Ti", "second_percent": 21, "third": "Y", "third_percent": 18, "fourth": null, "fourth_percent": 0, "nitrogen": 0}, "nominal_atomic_percent": {"O": 65.64, "Ti": 7.22, "Y": 6.19, "Zr": 20.96}, "method": "One cell of this glass, which learned potentials quenched from the melt and DFT then relaxed. One cell's values scatter about the glass's. Springs kept the hot anions from pairing. So fast a quench leaves more disorder than a real glass has, and the composition may really crystallise or unmix. VASP then calculated the cells in r²SCAN+rVV10 at one k-point, without spin. A cell counts as relaxed if no force is over 0.15 eV/Å. A learned potential proposes how the ions follow a strain or a field, and directions in which it slides are pinned. That can leave one cell's modulus a fifth too high. The moduli are Voigt's averages, an upper bound. Neighbours are counted within 1.32 times the cation's usual distance to its three nearest anions, and their means are over the cations. The mean bond length averages each kind of bond's median. The formation energy is from the elements' crystals and molecules, whose runs had their own cutoff and k-meshes, with no correction. The electrons' responses are plain r²SCAN's. The spectrum is of independent electrons on a finer mesh, with the empty bands raised by HSE06's shift. Tauc's line is fitted where α is 30,000 to 200,000 per cm, and no gap is given where it ends well below the cells' lowest transitions. The index is at 633 nm, from ε∞ in a finite field, with that spectrum's dispersion.", "check_against_measurements": {"summary": "Against measurements on dense films and bulk glasses of oxides and oxynitrides, this method's mean error, and its root-mean-square error in a change, were: density 1% low and 5% (45 cases); Young's modulus 18% low and 21% (29 cases); index 1% high and 3% (34 cases); dielectric constant κ 3% low and 37% (76 cases); Tauc gap 13% low and 23% (31 cases, and 1 with no value). Over amorphous materials of all sorts, they were 1% high and 2% for 50 bond lengths, and 1% high and 13% for 53 coordination numbers. No formation energy or thermal conductivity was compared.", "properties": {"density": {"bar": "met", "least_change_taken_as_resolved": "12%"}, "Young's modulus": {"bar": "missed, with an error in a change of 21% (23% among films), against a bar of 11% and 64% for predicting no change", "least_change_taken_as_resolved": "26%"}, "refractive index": {"bar": "missed, with an error in a change of 4.1% among films, against a bar of 3.5% and 19% for predicting no change", "least_change_taken_as_resolved": "7%"}, "dielectric constant κ": {"bar": "missed, with an error in a change of 37% (45% among films), against a bar of 15% and 90% for predicting no change", "least_change_taken_as_resolved": "57%"}, "Tauc gap": {"bar": "missed, with an error in a change of 23%, against a bar of 9% and 39% for predicting no change", "least_change_taken_as_resolved": "26%"}, "mean bond length": {"bar": "missed, with an error in a change of 2.7% among films, against a bar of 2% and 22% for predicting no change", "least_change_taken_as_resolved": "4%"}, "mean coordination number": {"bar": "missed, with an error in a change of 13% (15% among films), against a bar of 10% and 69% for predicting no change", "least_change_taken_as_resolved": "17%"}}}, "known_limit": "In the comparison with measurements, five of nine films with much La or Zr had a calculated κ of 1.6 to 1.8 times the measured one, though two of LaLuO₃ had a third too little. So a rise in κ that comes from adding either may not be real.", "atoms_in_the_cell": {"O": 67, "Ti": 8, "Y": 6, "Zr": 21}, "density_g_per_cm3": 5.238, "youngs_modulus_gpa": 140.748, "mean_coordination": 6.4, "mean_bond_length_angstrom": 2.125, "formation_energy_ev_per_atom": -3.64, "static_dielectric_constant": 25.938, "refractive_index": 2.227, "tauc_gap_ev": 4.449, "bulk_modulus_gpa": 146.343, "shear_modulus_gpa": 52.529, "electronic_dielectric_constant": 4.766, "hse06_gap_between_levels_at_gamma_ev": 3.965, "failures": [], "structure_from_the_learned_potential": {"cubic_cell_side_angstrom": 10.742, "positions_angstrom": {"O": [[6.034, 1.282, 2.306], [6.463, 5.522, 4.191], [9.33, 10.65, 4.341], [7.022, 0.733, 5.241], [9.818, 8.154, 2.314], [2.823, 6.348, 7.632], [8.885, 0.713, 7.015], [5.168, 2.574, 10.47], [6.58, 7.713, 5.673], [1.179, 6.966, 0.252], [9.636, 8.631, 10.546], [6.197, 9.551, 0.761], [7.023, 3.504, 5.687], [9.438, 8.23, 5.627], [5.965, 1.676, 7.523], [4.131, 7.382, 0.311], [4.716, 10.401, 4.555], [0.915, 10.583, 7.833], [1.077, 10.074, 2.601], [0.285, 1.644, 5.644], [5.307, 7.554, 8.69], [7.346, 9.108, 3.551], [8.067, 2.376, 0.242], [8.479, 2.829, 3.325], [0.299, 1.703, 2.952], [10.222, 4.461, 9.419], [3.95, 3.79, 6.937], [4.768, 10.501, 9.825], [4.585, 3.626, 3.24], [1.006, 2.922, 7.715], [3.416, 8.466, 5.817], [4.041, 6.042, 4.894], [7.661, 0.127, 9.707], [0.142, 7.31, 8.387], [0.992, 9.413, 5.029], [0.905, 6.437, 5.533], [3.536, 0.519, 7.213], [3.144, 2.269, 1.716], [6.977, 7.062, 1.846], [2.684, 8.608, 8.756], [8.268, 8.91, 7.883], [8.346, 0.091, 1.497], [9.119, 5.002, 0.841], [4.386, 5.162, 9.953], [2.138, 1.549, 9.983], [9.569, 4.21, 6.1], [1.911, 3.924, 4.698], [2.322, 9.769, 0.267], [10.092, 1.826, 9.257], [3.5, 10.621, 2.267], [8.707, 6.174, 7.706], [1.732, 7.603, 3.248], [5.906, 5.453, 6.869], [6.036, 9.779, 7.053], [4.369, 8.243, 2.89], [1.877, 4.647, 9.855], [10.737, 0.104, 0.383], [4.623, 2.098, 5.25], [2.421, 0.8, 4.366], [2.646, 5.15, 1.766], [0.322, 5.312, 2.903], [8.919, 5.925, 4.183], [0.572, 3.016, 0.735], [7.08, 5.001, 9.696], [7.881, 3.157, 8.264], [5.88, 4.886, 1.346], [7.475, 7.749, 10.088]], "Ti": [[0.391, 0.321, 4.219], [1.026, 2.991, 9.632], [8.529, 3.913, 9.879], [7.533, 2.072, 6.795], [10.568, 1.227, 7.456], [5.092, 0.408, 6.179], [9.119, 7.621, 8.797], [9.169, 0.841, 10.547]], "Y": [[2.503, 2.324, 6.138], [10.492, 3.535, 4.218], [1.415, 8.345, 6.907], [7.729, 4.782, 2.522], [5.477, 3.758, 8.502], [0.22, 5.219, 7.405]], "Zr": [[5.983, 6.381, 10.675], [5.06, 4.193, 5.223], [7.887, 0.956, 3.336], [10.437, 7.338, 4.147], [7.886, 5.461, 5.948], [6.06, 7.522, 3.711], [4.221, 1.508, 3.354], [6.269, 1.053, 0.285], [4.567, 7.073, 6.796], [1.554, 1.049, 1.419], [0.552, 8.791, 0.986], [8.101, 8.705, 1.293], [4.132, 3.952, 1.131], [0.439, 5.083, 0.87], [7.895, 9.444, 5.729], [2.352, 5.675, 3.737], [2.856, 9.386, 4.019], [6.43, 9.261, 8.961], [2.794, 10.565, 9.015], [2.806, 6.59, 9.647], [4.225, 9.231, 1.029]]}}, "structure_relaxed_by_dft": {"cubic_cell_side_angstrom": 10.736, "positions_angstrom": {"O": [[6.027, 1.306, 2.314], [6.451, 5.533, 4.186], [9.321, 10.641, 4.373], [7.008, 0.741, 5.257], [9.809, 8.179, 2.321], [2.818, 6.345, 7.629], [8.875, 0.69, 7.018], [5.153, 2.571, 10.466], [6.58, 7.717, 5.67], [1.185, 6.957, 0.238], [9.638, 8.597, 10.54], [6.197, 9.572, 0.766], [7.009, 3.518, 5.695], [9.407, 8.174, 5.616], [5.979, 1.679, 7.53], [4.148, 7.385, 0.308], [4.724, 10.397, 4.539], [0.918, 10.581, 7.819], [1.083, 10.063, 2.602], [0.279, 1.642, 5.643], [5.295, 7.55, 8.683], [7.333, 9.138, 3.535], [8.052, 2.387, 0.234], [8.466, 2.805, 3.342], [0.303, 1.691, 2.955], [10.245, 4.471, 9.417], [3.95, 3.785, 6.939], [4.766, 10.491, 9.819], [4.551, 3.649, 3.238], [1.001, 2.927, 7.714], [3.409, 8.474, 5.812], [4.038, 6.053, 4.896], [7.668, 0.12, 9.698], [0.142, 7.291, 8.365], [0.97, 9.389, 5.018], [0.916, 6.428, 5.517], [3.545, 0.522, 7.201], [3.114, 2.291, 1.735], [6.967, 7.063, 1.85], [2.688, 8.606, 8.745], [8.268, 8.895, 7.885], [8.328, 0.113, 1.484], [9.114, 4.993, 0.841], [4.388, 5.157, 9.944], [2.134, 1.532, 9.988], [9.558, 4.209, 6.088], [1.909, 3.92, 4.712], [2.314, 9.763, 0.257], [10.099, 1.822, 9.255], [3.496, 10.637, 2.252], [8.685, 6.165, 7.72], [1.729, 7.592, 3.233], [5.901, 5.459, 6.863], [6.032, 9.774, 7.052], [4.353, 8.246, 2.876], [1.906, 4.618, 9.88], [10.721, 0.091, 0.387], [4.627, 2.102, 5.25], [2.413, 0.786, 4.376], [2.636, 5.145, 1.752], [0.326, 5.307, 2.905], [8.909, 5.914, 4.157], [0.544, 2.996, 0.728], [7.077, 5.0, 9.688], [7.923, 3.156, 8.257], [5.882, 4.87, 1.347], [7.461, 7.756, 10.09]], "Ti": [[0.393, 0.307, 4.219], [1.041, 2.987, 9.629], [8.541, 3.937, 9.886], [7.538, 2.09, 6.796], [10.556, 1.225, 7.451], [5.105, 0.409, 6.16], [9.118, 7.599, 8.801], [9.166, 0.848, 10.538]], "Y": [[2.498, 2.315, 6.143], [10.485, 3.518, 4.209], [1.411, 8.333, 6.895], [7.721, 4.76, 2.529], [5.477, 3.759, 8.492], [0.237, 5.207, 7.38]], "Zr": [[5.984, 6.374, 10.681], [5.055, 4.201, 5.215], [7.87, 0.928, 3.35], [10.435, 7.322, 4.125], [7.881, 5.483, 5.938], [6.054, 7.542, 3.708], [4.211, 1.52, 3.352], [6.28, 1.058, 0.294], [4.571, 7.083, 6.79], [1.556, 1.042, 1.412], [0.56, 8.782, 0.982], [8.093, 8.706, 1.295], [4.13, 3.946, 1.11], [0.455, 5.074, 0.864], [7.914, 9.447, 5.761], [2.358, 5.663, 3.73], [2.854, 9.377, 4.013], [6.422, 9.256, 8.961], [2.799, 10.56, 8.993], [2.814, 6.588, 9.642], [4.217, 9.24, 1.018]]}}, "run_times": ["melt and quench on the learned potential PET-MAD-S 1.6 (with VASP's single points, to correct its pressure), 6 runs (96 to 102 atoms): 7,544 to 10,258 s each on 4 vCPUs (AMD EPYC, Intel Xeon).", "r²SCAN+rVV10 relaxation in VASP, 6 runs (96 to 102 atoms): 639 to 1,005 s each on 16 vCPUs (AMD EPYC, Intel Xeon).", "r²SCAN response to a field in VASP, 4 runs (99 to 102 atoms): 1,280 to 2,288 s each on 16 vCPUs (AMD EPYC, Intel Xeon).", "r²SCAN+rVV10 force constants in VASP, 4 runs (99 to 102 atoms): 581 to 834 s each on 16 vCPUs (AMD EPYC, Intel Xeon).", "r²SCAN+rVV10 elastic constants in VASP, 6 runs (96 to 102 atoms): 996 to 1,522 s each on 16 vCPUs (AMD EPYC, Intel Xeon).", "HSE06 levels in VASP, 4 runs (99 to 102 atoms): 275 to 363 s each on 16 vCPUs (AMD EPYC, Intel Xeon).", "r²SCAN optical spectrum in VASP, 4 runs (99 to 102 atoms): 817 to 1,065 s each on 16 vCPUs (AMD EPYC)."]}